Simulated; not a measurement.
{"formula": "Ca10V6O25", "space_group": "P-6", "property": "band gap", "method": {"name": "HSE06, without phonons or spin–orbit coupling, but for the values that name the coupling", "program": "dft", "known_error": "In our tests on 25 oxides of early transition metals to which it gave 2 to 4 eV, HSE06 missed the measured gap, mostly an edge of absorption, by 0.4 eV on average, and was usually too wide."}, "notes": ["HSE06's band edges were sought on its k-mesh, at points where the ground state's bands lie at or near their edges, and where its own levels pointed to a narrower gap. So a place that symmetry doesn't fix is usually taken from those bands, and is only rough.", "Coordinates of k are in the reciprocal axes of the conventional cell."], "caution": "The crystal's structure or ground state is in some doubt; see the notes after the results.", "structure": {"cell": {"a": 9.943, "c": 6.86}, "sites": [["Ca", "2g", 0, 0, 0.2448], ["Ca", "2h", "1/3", "2/3", 0.2513], ["Ca", "3j", 0.459, 0.1013, 0], ["Ca", "3k", 0.3834, 0.3233, 0.5], ["V", "3j", 0.0863, 0.7201, 0], ["V", "3k", 0.0263, 0.3045, 0.5], ["O", "1e", "2/3", "1/3", 0], ["O", "3j", 0.0243, 0.8506, 0], ["O", "3j", 0.19, 0.4749, 0], ["O", "3k", 0.076, 0.8802, 0.5], ["O", "3k", 0.1581, 0.4982, 0.5], ["O", "6l", 0.0216, 0.6003, 0.1979], ["O", "6l", 0.3436, 0.097, 0.3069]], "relaxed_in": "r²SCAN", "starting_structure": "a calculated one from the Alexandria database"}, "values": {"band_gap_eV": 3.77, "gap_type": "indirect", "valence_top_at": "K", "conduction_bottom_at": "A", "least_direct_gap_eV": 3.81, "least_direct_gap_at": "near k = (0, 0, 0.17)", "band_gap_with_spin_orbit_eV": 3.77}, "ground_state": {"method": "r²SCAN", "program": "dft", "energy_above_hull_meV_per_atom": 0, "band_gap_eV": 2.68, "magnetic_order": "none"}, "notes_on_the_results": {"notes": ["Spin–orbit coupling doesn't change the gap in r²SCAN on this structure, and so is taken not to change HSE06's.", "The remaining notes are on the crystal's structure and ground state.", "Learned potentials relaxed some other structures of this formula and put them higher, and DFT didn't calculate them, so one may still be lower."]}, "run_times": {"this_property": ["HSE06 single point with band energies (41 atoms, 36 k-points, bands at 2 k-points): 61 s on 32 vCPUs (AMD EPYC).", "r²SCAN+SOC single point with band energies (41 atoms, 36 k-points, with a search for the band edges over many further k-points): 2.7 min on 16 vCPUs (AMD EPYC).", "Together these used 76 vCPU-minutes.", "Of these, the runs added for a study of the band edges with spin–orbit coupling (methods run: r²SCAN+SOC) used 44 vCPU-minutes.", "A calculation may also rest on runs that weren't added for it."]}}